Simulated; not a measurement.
{"formula": "BaRu3O12", "space_group": "R3c", "property": "Mössbauer parameters", "of": {"nucleus": "99Ru"}, "method": {"name": "r²SCAN", "program": "dft", "known_error": "In our tests its isomer shifts missed 11 measured ones by 0.06 mm/s on average, of a range of 1.9."}, "notes": ["The parameters are for atoms at rest. Velocities are for the γ ray of 89.4 keV. The coupling is eQVzz, for the excited level's tabulated quadrupole moment Q of +231 mb (Stone, IAEA, INDC(NDS)-0833, 2021).", "The hyperfine field rests on the calculated magnetic order, leaves out its orbital and dipolar parts, which can be as large, and isn't given as a value. In our tests on two oxides, with parallel spins, it was 0.9 and 2.9 times the measured one.", "The isomer shift is against Ru metal, from the density at the nucleus by a straight line that is fitted to the measured shifts of 11 sites. Four of those are complex ions, which we calculated in salts of our own choice. We haven't compared this nucleus's calculated couplings with measured ones.", "The gradients are those of the magnetic state, whose order, uneven filling of the orbitals or slight distortion can give a site a gradient or an asymmetry that the structure's symmetry forbids.", "The gradient at Ru depends on how its open d shell is filled, which spin–orbit coupling, left out here, can change. In our tests on four salts of Fe with nearly degenerate d orbitals, the splittings were mostly 1.6 to 3 times too large.", "The remaining notes are on the crystal's structure and ground state.", "Without a U, r²SCAN can turn an insulating oxide or halide with moments into a metal.", "r²SCAN can give a metal moments that are too large, or that the real one lacks, and can choose the wrong order."], "caution": "The crystal's structure or ground state is in some doubt; see the notes after the results.", "structure": {"cell": {"a": 8.869, "c": 31.232}, "sites": [["Ba", "6a", 0, 0, 0], ["Ru", "18b", 0.01, 0.318, 0.1051], ["O", "18b", 0.0273, 0.4727, 0.8175], ["O", "18b", 0.0686, 0.2346, 0.0629], ["O", "18b", 0.0915, 0.5375, 0.0978], ["O", "18b", 0.093, 0.5397, 0.4468]], "relaxed_in": "r²SCAN", "starting_structure": "a calculated one from the Alexandria database"}, "values": {"sites": {"Ru": {"isomer_shift_mm_per_s": 0.86, "quadrupole_coupling_mm_per_s": -0.79, "Vzz_1e21_V_per_m2": -10.3, "asymmetry": 0.47, "Vzz_axis": "at 62° to its shortest bond (to O)", "contact_hyperfine_field_T": null}}}, "ground_state": {"method": "r²SCAN", "program": "dft", "energy_above_hull_meV_per_atom": 123, "magnetic_order": "ferromagnetic", "kind_of_order_is_decided_in_this_method": false}, "notes_on_the_results": {"notes": ["At Ru the calculation gives a contact hyperfine field of −11.6 T, counted as positive along the crystal's net spin moment.", "By Löwdin's projections, Ru's d orbitals hold 5.84 electrons, and dxy + dx²−y² − (dxz + dyz)/2 − dz² is −0.18, with z along the axis of Vzz. These counts move charge from anions to cations, so they compare only between sites with like neighbours, and to about 0.03 electron. A positive imbalance makes Vzz more positive, but uneven p orbitals, which aren't counted, often outweigh it.", "The remaining notes are on the crystal's structure and ground state.", "The magnetic order is undecided, since the lowest states are too close to rank with confidence.", "The ground state's Fermi level lies about 0.1 eV above a gap of about 2.6 eV, with 4 electrons between them for every 32 atoms."]}, "run_times": {"this_property": ["r²SCAN single point with electric field gradients, 2 runs (32 atoms, spin-polarised): 70 s (108 k-points) and 1.7 min (196 k-points) on 16 vCPUs (AMD EPYC).", "r²SCAN single point (32 atoms, 196 k-points, spin-polarised): 2.2 min on 16 vCPUs (AMD EPYC).", "Together these used 81 vCPU-minutes."]}}